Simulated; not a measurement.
{"formula": "Tl2La2PaS6", "space_group": "C2/m", "property": "refractive index and optical absorption", "method": {"name": "r²SCAN+rVV10 by independent particles, moved to HSE06's gap, without excitons, local fields, phonons or spin–orbit coupling", "program": "dft", "known_error": "We have no test on magnets, and in our tests on 54 other crystals with direct gaps over 1.2 eV, it missed the refractive index measured below the gap by 3% on average."}, "notes": ["Spin–orbit coupling, which is left out, splits a partly filled f shell, and may change the gap and this spectrum markedly.", "The onsets share the error of HSE06's gap. We have no test on such magnets, and in our tests on four magnetic dioxides of actinides HSE06 missed the measured gap by 0.3 eV on average.", "Coordinates of k are in the reciprocal axes of the conventional cell.", "The remaining notes are on the crystal's structure and ground state.", "Few compounds of Pa have been made, so a missing competing phase is likelier than usual.", "A partly filled 5f shell has several states in r²SCAN, and a calculation can end in one that is up to 0.1 eV per atom above the lowest, with another gap and another ranking of the magnetic orders.", "r²SCAN puts the filled 5f levels of protactinium too high and the empty ones too low, so the real gap may be much wider than r²SCAN's.", "With spin–orbit coupling a gap in r²SCAN+rVV10 is usually too narrow, so it needn't be nearer the real one than the gap without.", "r²SCAN+rVV10 can choose the wrong magnetic order, or give one to a crystal that really has none."], "caution": "The crystal's structure or ground state is in some doubt; see the notes after the results.", "structure": {"cell": {"a": 7.301, "b": 12.569, "c": 7.716, "beta": 108.47}, "sites": [["Tl", "4g", 0, 0.1686, 0], ["La", "4h", 0, 0.3343, 0.5], ["Pa", "2c", 0, 0, 0.5], ["S", "4i", 0.2444, 0, 0.2946], ["S", "8j", 0.2249, 0.1601, 0.7006]], "relaxed_in": "r²SCAN+rVV10", "starting_structure": "a calculated one from the Alexandria database"}, "values": {"refractive_index_at_long_wavelengths": 2.32, "electronic_permittivity": 5.36, "refractive_index_at_589_nm": 2.6, "refractive_index_at_589_nm_by_polarisation": {"nearly perpendicular to the ab plane": 2.4, "along b": 2.69, "at 3° from a": 2.69}, "birefringence_at_long_wavelengths": 0.102, "birefringence_at_589_nm": 0.285, "abbe_number": null, "onset_of_direct_absorption_at_1_per_μm_eV": 2.15, "onset_above_band_gap_eV": 0.03, "onset_of_direct_absorption_at_10_per_μm_eV": 2.23, "direct_absorption_at_589_nm_per_μm": 0, "efficiency_of_an_ideal_solar_cell_0.5_μm_thick_by_direct_absorption_percent": 17.3}, "ground_state": {"method": "r²SCAN+rVV10", "program": "dft", "energy_above_hull_meV_per_atom": 86, "magnetic_order": "ferromagnetic", "kind_of_order_is_decided_in_this_method": false}, "notes_on_the_results": {"notes": ["Every transition is moved up by 1.41 eV, which makes the least direct gap 2.13 eV, as in HSE06. That is also its band gap, to within 0.02 eV.", "The transition across r²SCAN+rVV10's least direct gap, at the zone-boundary point k = (0, 0, 0.5), is forbidden or nearly so: its Kane energy 2|p|²/m is under 0.01 eV. The first transition at that point whose mean Kane energy is 1 eV or more lies 2.65 eV higher. But absorption is strong just above that gap, so the transition across the least direct gap doesn't describe the edge.", "The polarisations' onsets lie close together: their spread, from where one reaches 1 per μm to where all do, is 0.01 eV.", "Up to 9 eV, the mean ε₂, smoothed by 0.1 eV, has peaks of 1.4 at 2.3 eV, 0.40 at 3.0 eV and 9.7 at 6.6 eV.", "The mean index doesn't rise from 656 nm to 486, where it is 2.46 and 2.36, so it has no Abbe number.", "Sunlight (AM1.5G) offers 12.1 mA/cm² above the band gap of 2.12 eV, of which a film 500 nm thick on a mirror, with no reflection at its front, absorbs 10.4. With only the radiative loss of a perfect absorber with that gap, a film's efficiency would be 17.3%. That is as uncertain as the absorption near the edge.", "The shift exceeds the gap that it corrects, so the strength of the absorption near the edge is uncertain. Where that absorption is strong, the index is uncertain too, even at long wavelengths. In a magnet one shift for all transitions is crude, and those within an ion's own shell, which colour many such crystals, are missing. With Tl and Pa, spin–orbit coupling could lower the edge by anything from almost nothing to about 1.2 eV, and no value from this spectrum is corrected for that. If p, d or f levels of Tl and Pa form a band edge, spin–orbit coupling mixes them, which can brighten a weak or forbidden transition, though not one that parity forbids. r²SCAN+rVV10 misplaces the f levels of La and Pa, so the transitions from or to them are unreliable.", "The remaining notes are on the crystal's structure and ground state.", "The ground state's moments on protactinium are the spins alone, without the orbital moments that spin–orbit coupling brings. The real moments on protactinium, and their order, may be quite different, or they may vanish.", "The magnetic order is undecided, since the lowest states are too close to rank with confidence."]}, "run_times": {"this_property": ["HSE06 single point with band energies, 2 runs (11 atoms, 3×3×3 k-mesh, bands at 7 k-points, spin-polarised): 2.2 to 4.1 min each on 16 vCPUs.", "PBEsol+U single point, 2 runs (11 atoms, 8 k-points, spin-polarised): 19 to 37 s each on 4 vCPUs (Intel Xeon).", "PBEsol+U search for the lowest filling of the orbitals (11 atoms, 8 k-points, spin-polarised, light settings): 44 s on 4 vCPUs (Intel Xeon).", "r²SCAN+rVV10 single point with independent-particle optics, 2 runs (11 atoms, 120 k-points, spin-polarised): 37 s (1 k-point for the optics, 54 empty bands) and 9.5 min (95 empty bands, k·p interpolation between the k-points) on 16 vCPUs (Intel Xeon).", "Together these used 4.5 vCPU-hours."]}}